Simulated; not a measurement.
{"fragment": "H", "formula": "H", "covered_by": "Al(CH3)*, 6 in the cell, or 6.4 a nm²", "face": "NiAl(110)", "about": "Part of a network of reactions for the thermal atomic layer deposition of NiAl on itself. The slab was cut from the crystal at rev-vdW-DF2's lattice (a = 2.881 Å), and is 6.2 Å thick, with its lowest 50% of atoms held and Al and Ni outermost. In rev-vdW-DF2 it had the lowest surface energy of 8 endings of 5 low-index faces that aren't polar, each in its smallest cell, at chemical potentials midway between those of the film's equilibria with its two neighbouring solids. In rev-vdW-DF2's tests of this slab with Cl, CO and an adatom, a finer k-mesh than the energies' moved an energy of adsorption by up to 0.02 eV (1.2%), a wider cell (where the site was the same) by 0.01 eV (1.1%), and more held layers by 0.04 eV (2.9%), where the percentages are of those energies' mean size.", "method": "Plane-wave PAW DFT in our DFT code. rev-vdW-DF2 made the structures and vibrations, from starts that learned potentials proposed, and r²SCAN+rVV10, optB88-vdW and RPBE are single points on those structures. optB88-vdW is close kin to rev-vdW-DF2, so their agreement shows little. RPBE has no dispersion, so it binds large fragments too weakly, to the slab and to each other. A star marks what is adsorbed. Energies are electronic, with no zero-point energy unless they say so. PET-MAD ran with D3 dispersion. The slab is Al32Ni32, with its lowest 32 atoms held, in a cell of 0.94 nm² by 22.5 Å, with a dipole correction. Its k-mesh is 2×2 shifted for structures and 3×3 for energies, which are extrapolated from a Gaussian smearing of 0.2 eV. Each energy had a search for lower electronic states. rev-vdW-DF2's also tested for a magnet, and the other methods have spin only where it found one. In a bond or a structure the slab's atoms are marked (s) and the layer's (l), and z is from the slab's highest atom under the layer alone. Atoms count as bonded within 1.22 times the sum of their covalent radii plus 0.1 Å, and hollows of different stacking aren't told apart. Wavenumbers are with the slab held still, so by the reduced mass the stretch of a bond to one of its atoms is too low, by up to about half where that atom is much the lighter. The layer is held still too, so the stretch of a heavy atom's bond to one of its light atoms can be several times too low. The layer's copies are spectators, and whatever the equation names is added to them. Every structure has that same count, which stay whole on the slab but are arranged anew, and its energy is taken against the layer alone, as its own search arranged it, which needn't be the lowest way. What is added can squeeze the spectators into the rest of a small cell, which can cost more than on a wide face at this coverage. Only a metal atom that is added, bare or in a complex, may bond to spectators, and not if one of its ligands is their like. Any other bond to one counts as another species, and so as another step. Whether such a layer would form, or last at a process's temperature, isn't tested here.", "the_layer_alone_in_rev-vdW-DF2": {"copies_by_their_bonds": {"Al to 2 Al and 2 Ni": 6}, "contacts_of_bonding_length_between_copies": {"Al–Al": 4}}, "known_errors": ["Against 9 binding energies of H, O and small molecules on Ru, Rh and Ir, derived from measurements, the mean absolute error was 0.33 eV (29% of the mean size) in rev-vdW-DF2, 0.49 (43%) in r²SCAN+rVV10, 0.33 (29%) in optB88-vdW and 0.29 (25%) in RPBE. In rev-vdW-DF2, all of them were too strong. RPBE's error is mostly that of NH₃ and two alkanes, which it binds too weakly or not at all. In rev-vdW-DF2, 7 differences between them of over 0.2 eV (0.61 on average) were 25% off, and 100% had the right sign. So rev-vdW-DF2 missed our pass mark (0.2 eV and 25%, with differences under 50% off and 85% right in sign). Trends between faces are barely tested. No measured case had a halogen, a precursor or a large ligand, or was on Mo or a compound.", "That check is of clean faces. Among spectators only two values were checked, water's binding among O on Ru and CO's barrier to burning among O on Rh (with 0.44 of a layer, against the measured 0.5), and the mean absolute error was 0.18 eV (20% of the mean size) in rev-vdW-DF2, 0.33 (37%) in r²SCAN+rVV10, 0.18 (21%) in optB88-vdW and 0.27 (30%) in RPBE. These are too few for a pass.", "A lower arrangement may exist. A fragment that is no step's reactant has seldom had such a start.", "Of 161 random states and tops on covered faces, a search twice as long from another seed found one lower by over 0.1 eV for 29 (18%), by 1.12 eV at most, and only a higher one for 25. It found one for 1 of the 2 that had none.", "In 14 random cases with no spin in the narrower cells, VASP's r²SCAN+rVV10 gave the saddles' heights over their two ends within 0.008 eV of this program's on average (1.0% of their mean size), and 0.04 eV at worst."], "search": "The learned potential PET-MAD relaxed 56 starts, and then 32 changes to the lowest. Some were set aside, as it bonded to a spectator (23 starts). Another learned potential relaxed the lowest again. DFT relaxed 3 of the proposed structures.", "reaction": "0.5 H2(g) → H*", "its_energy_eV": {"covered": {"rev-vdW-DF2": -0.08, "r²SCAN+rVV10": -0.19, "optB88-vdW": -0.01, "RPBE": 0.06, "range": "0.25 eV, of values near zero (0.18 eV without RPBE)", "signs": "differ, but only by RPBE's"}, "clean": {"rev-vdW-DF2": -0.31, "r²SCAN+rVV10": -0.45, "optB88-vdW": -0.25, "RPBE": -0.18}}, "rise_from_the_clean_face_eV": {"rev-vdW-DF2": 0.23, "r²SCAN+rVV10": 0.26, "optB88-vdW": 0.23, "RPBE": 0.23, "range": "0.03 eV, 13% of their mean size (0.03 eV without RPBE)", "signs": "agree"}, "in_rev-vdW-DF2": {"bonded": "H to 2 Ni", "bonded_on_the_clean_face": "H to 1 Al and 2 Ni", "bonds_to_the_slab_Å": {"H1–Ni(s)": [1.68, 1.68]}, "bader_charge_e": -0.34, "work_function_eV": {"the_layer_alone": 4.16, "with_it": 4.15}, "wavenumbers_cm-1": "300 949 1125", "to_the_nearest_spectators_Å": ["H1–Al(l) 2.90", "H1–Al(l) 2.90", "H1–Al(l) 4.13"], "structure_Å": "H1 0.00 0.00 0.78; Ni(s) 0.93 1.00 -0.20; Ni(s) -0.63 -1.21 -0.20; Al(l) -1.41 -2.34 1.75; Al(l) 1.73 2.11 1.75; Al(l) -3.26 2.30 1.85"}, "run_times": ["a search for a fragment's layers with the learned potential PET-MAD (119 atoms): 1,716 s on 16 vCPUs (AMD EPYC).", "anneals by molecular dynamics, and relaxations with a learned potential, and not DFT (94 atoms): 139 s on one shared H100.", "relaxations with a learned potential, and not DFT, 2 runs (94 to 95 atoms): 1 s each on one shared H100.", "rev-vdW-DF2 relaxation of a slab in our DFT code, 8 runs (94 to 95 atoms): 39 to 405 s each on 16 vCPUs (AMD EPYC, Intel Xeon).", "rev-vdW-DF2 single point on a slab in our DFT code, with a search for lower electronic states, 4 runs (94 to 95 atoms): 67 to 221 s each on 16 vCPUs (AMD EPYC, Intel Xeon).", "a search for a fragment's poses with the learned potential PET-MAD (65 atoms): 31 s on 16 vCPUs (AMD EPYC).", "a search for a fragment's poses among spectators with the learned potential PET-MAD (95 atoms): 288 s on 16 vCPUs (AMD EPYC).", "r²SCAN+rVV10 single point on a slab in our DFT code, with a search for lower electronic states, 2 runs (94 to 95 atoms): 105 to 168 s each on 16 vCPUs (AMD EPYC, Intel Xeon).", "optB88-vdW single point on a slab in our DFT code, with a search for lower electronic states, 2 runs (94 to 95 atoms): 39 to 49 s each on 16 vCPUs (AMD EPYC, Intel Xeon).", "RPBE single point on a slab in our DFT code, with a search for lower electronic states, 2 runs (94 to 95 atoms): 30 to 35 s each on 16 vCPUs (Intel Xeon).", "rev-vdW-DF2 force constants of an adsorbate by finite differences in our DFT code (95 atoms): 56 s on 16 vCPUs (AMD EPYC)."]}